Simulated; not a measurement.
{"formula": "Ta3Ga", "space_group": "I-4", "property": "electric field gradients and quadrupole couplings", "method": {"name": "r²SCAN", "program": "dft", "known_error": "In our tests on 74 crystals, 83 quadrupole couplings of various elements lay typically 10% from the measured ones, and within 25% four times in five, though small ones can be far off."}, "notes": ["The gradients are for atoms at rest. Vzz is the tensor's principal value of largest size. A coupling is the size of eQVzz/h, for the isotope's tabulated quadrupole moment Q (Stone, IAEA, INDC(NDS)-0833, 2021). A site's number counts its element's sites in the structure's order.", "Spin–orbit coupling is left out, which can move the gradients at and beside Ta. In our tests it moved some heavy elements' by next to nothing, and Bi's in Bi₂Se₃ by over half."], "caution": "Some of these results are doubtful; see the notes after them.", "values": {"sites": {"Ta1": {"Vzz_1e21_V_per_m2": -20.6, "asymmetry": 0.7, "isotope": "181Ta", "quadrupole_coupling_size_MHz": 1577, "highest_NQR_line_MHz": 321}, "Ta2": {"Vzz_1e21_V_per_m2": -13.3, "asymmetry": 0.59, "isotope": "181Ta", "quadrupole_coupling_size_MHz": 1022, "highest_NQR_line_MHz": 211}, "Ta3": {"Vzz_1e21_V_per_m2": -13.4, "asymmetry": 0.62, "isotope": "181Ta", "quadrupole_coupling_size_MHz": 1025, "highest_NQR_line_MHz": 211}, "Ga": {"Vzz_1e21_V_per_m2": 5.13, "asymmetry": 0.24, "Vzz_axis": "towards a neighbouring Ta", "isotope": "69Ga", "quadrupole_coupling_size_MHz": 21.2, "highest_NQR_line_MHz": 10.7}}}, "structure": {"cell": {"a": 10.358, "c": 5.184}, "sites": [["Ta", "8g", 0.0169, 0.1445, 0.2318], ["Ta", "8g", 0.0826, 0.602, 0.0269], ["Ta", "8g", 0.19, 0.7134, 0.4907], ["Ga", "8g", 0.028, 0.2091, 0.727]], "relaxed_in": "r²SCAN", "starting_structure": "a calculated one from the Alexandria database"}, "ground_state": {"method": "r²SCAN", "program": "dft", "energy_above_hull_meV_per_atom": 54, "magnetic_order": "none"}, "notes_on_the_results": {"notes": ["By Löwdin's projections, Ga's p orbital along the axis of Vzz holds 0.90 electrons, and the two across it 0.95 each on average. These counts move charge from anions to cations, so they compare only between sites with like neighbours, and to about 0.03 electron. In our tests an imbalance of under 0.2 electron followed the gradient poorly.", "At Ta1, Ta2 and Ta3, a coarser mesh of k-points may change the gradient by up to a quarter, or by 0.04 × 10²¹ V/m² where it is small."]}, "run_times": {"this_property": ["r²SCAN single point with electric field gradients, 2 runs (16 atoms): 30 s (320 k-points) and 33 s (648 k-points) on 16 vCPUs (Intel Xeon).", "r²SCAN single point (16 atoms, 320 k-points): 48 s on 16 vCPUs (Intel Xeon).", "Together these used 30 vCPU-minutes."]}}